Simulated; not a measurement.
{"formula": "Ba2ScTaO6", "space_group": "Fm-3m", "property": "point defect", "of": {"defect": "Ta vacancy"}, "method": {"name": "DD-RSH-CAM supercell at one k-point, with the atoms held where r²SCAN left them after a search in PBEsol, and corrected for its size", "program": "VASP 6.6.1, with our DFT code for the band gap and the permittivities, and pydefect 0.10.1 for the correction"}, "notes": ["Only the nearest neighbours are listed, so longer bonds may be left out.", "The remaining notes are on the crystal's structure and ground state.", "In a wide-gap oxide of Ti, V, Nb, Ta, Mo or W, the gap in r²SCAN is typically 0 to 15% below the measured edge of absorption, by our tests."], "caution": "Some of these results are doubtful; see the notes after them.", "structure": {"cell": {"a": 8.237}, "sites": [["Ba", "8c", 0.25, 0.25, 0.25], ["Sc", "4a", 0, 0, 0], ["Ta", "4b", 0.5, 0.5, 0.5], ["O", "24e", 0.2574, 0, 0]], "relaxed_in": "r²SCAN", "starting_structure": "a calculated one from the Materials Project"}, "values": {"host_band_gap_eV": 5.84, "stable_charges": null, "transition_levels": [{"charges": "+3/+2", "above_valence_band_eV": null, "below_conduction_band_eV": null}, {"charges": "+2/-1", "above_valence_band_eV": null, "below_conduction_band_eV": null}, {"charges": "-1/-5", "above_valence_band_eV": null, "below_conduction_band_eV": null}]}, "ground_state": {"method": "r²SCAN", "program": "our DFT code", "energy_above_hull_meV_per_atom": 0, "magnetic_order": "none"}, "notes_on_the_results": {"notes": ["Charges from +3 to −5 were calculated, in a supercell of 60 atoms whose images lie 10.1 Å apart. There, at one mean-value k-point, away from Γ, VASP relaxed 65 defect structures with PBEsol, and then, with r²SCAN, the best at each charge that the defect held. A relaxation stops, often at its first step in the second functional, once it is predicted to gain under 4 meV more in the first or 8 meV in the second, and that gain is counted. One that runs out of steps may have up to 50 meV left. The size correction (after Kumagai and Oba) uses a static permittivity of 38.", "VASP then ran DD-RSH-CAM on nine of the defect's structures and on the perfect cell, with the atoms held. Those are the states that were stable in r²SCAN or might become so, and the hybrid hasn't tested any other charge. The valence-band top is the perfect cell's highest level, moved by r²SCAN's step from its k-point to the true top, and the gap of 5.8 eV is DD-RSH-CAM's by our DFT code. These values leave out spin–orbit coupling, which narrows the ground state's gap by 0.07 eV. DD-RSH-CAM's share of exact exchange falls from 100% at short range to 22% at long range, which is the inverse of the crystal's electronic permittivity, and is half way between at 0.3 Å. Where a band edge is made of d levels whose shell isn't full, DD-RSH-CAM's gap can be far too wide: by 1 to 3 eV in the monoxides from MnO to NiO (Liu et al., 2020, J. Phys.: Condens. Matter 32, 015502). In our tests it is 0.7 eV too wide in TiO₂, whose shell is empty, and in LiCoO₂, whose cobalt has no moment, it is 6.5 eV where HSE06 gives 4.2.", "The study in r²SCAN has these doubts. The closed shell at a charge of +1 came out unstable beside a stable open one, from whose structure it wasn't started. So a lower form or spin of it may have been missed, and its energy and levels aren't settled. With the Fermi level at the conduction-band bottom, Sc on Ta's site and a distant vacancy of Sc together cost 3.0 eV less, so there this vacancy may turn into such a pair. Whether a charge more positive than −3 is stable isn't known, since that turns on an energy that this method can't give. The hybrid ran only on its structures, so a level beside a charge of +1 isn't settled here either.", "As the Fermi level rises through the gap, the defect's charge seems to go from +3 to +2, then −1, then −5. (+3/+2) isn't settled, and came out 0.52 eV above the valence-band top and 5.32 eV below the conduction-band bottom. (+2/−1) isn't settled, and came out 2.24 eV above the valence-band top and 3.60 eV below the conduction-band bottom. It takes more than one electron at once (negative U), and there the charge +1 lies 0.80 eV higher and 0 lies 0.50 eV higher. (−1/−5) isn't settled: at a charge of −3, a further hole may well be held like the one before it, but this method can't show by how much. The charge of −1 may not be stable at all, since the state at a charge of −3 may lie lower.", "Counting from the valence-band top, the study from r²SCAN's energies, in HSE06's gap of 4.7 eV, has (+3/+2) at 0.95 eV; (+2/0) at 1.39 eV; (0/−1) at 1.43 eV; (−1/−5) unsettled at 1.81 eV. That puts (+3/+2) 3.71 eV, (+2/0) 3.27 eV and (0/−1) 3.22 eV below HSE06's conduction-band bottom. Not all of that study's levels are settled.", "At a charge of −5, its 6 nearest O (at first 2.00 Å away) move about 0.25 Å outwards. At a charge of −1, one O atom nearby moves 1.7 Å towards the site, and then has 2 O at 1.48 Å. At a charge of +2, with one unpaired electron and 66% of the atoms' spin on one O, one O atom nearby moves 1.6 Å, and then has 2 O at 1.44 Å, while one other O atom moves 1.4 Å, and 5 atoms have between them formed 3 O–O bonds of 1.39 to 1.45 Å. At a charge of +3, one O atom nearby moves 1.6 Å towards the site, and then has 2 O at 1.37 to 1.40 Å, while one other O atom moves 1.5 Å, and 5 atoms have between them formed 3 O–O bonds of 1.35 to 1.40 Å.", "At a charge of 0, DD-RSH-CAM leaves a force of 3.4 eV/Å, net of any in the perfect cell, on an atom of a localised state that misses being stable by 0.50 eV, so that state might gain up to some tenths of an eV by relaxing.", "At a charge of −3 or above, the vacancy's holes can bond the anions around it in many ways. So further starting structures brought those anions together, or moved one towards the empty site. The most promising new structures, if any, were also relaxed in r²SCAN, and count where it finds them clearly lower. A still lower one isn't ruled out. At a charge of −5 the correction for the cell's size is 2.9 eV. It takes the charge as a point, and hasn't been tested here at so high a charge, so what rests on that state is less sure than usual.", "These further numbers aren't settled. By DD-RSH-CAM's own states, at +3, +2, +1, 0, −1, −2, −4 and −5, (−1/−5) lies 2.63 eV above the valence-band top."], "on_the_method": {"known_error": "This sort of defect wasn't checked systematically, but donors' levels deeper than 0.1 eV were 0.4 eV from measured ones on average, and anion vacancies' 0.2 eV."}}, "run_times": {"this_property": ["Our DFT code, r²SCAN DFPT permittivity and Born charges with their ground state (10 atoms, 4×4×4 k-mesh, further k-points of its own for the field's response): 13 s on 4 vCPUs (AMD EPYC).", "Our DFT code, RPA@r²SCAN dielectric matrix at one q-point with its ground state (10 atoms, 4 k-points, 1,254 empty bands, 150 eV screening cutoff): 7 s on 16 vCPUs (AMD EPYC).", "Our DFT code, DD-RSH-CAM single point (10 atoms, 4×4×4 k-mesh): 21 s on 16 vCPUs (AMD EPYC).", "Our DFT code, HSE06 single point (10 atoms, 4×4×4 k-mesh): 11 s on 16 vCPUs (AMD EPYC).", "Our DFT code, r²SCAN single point with band energies (10 atoms, 5×5×5 k-mesh, bands at 4 k-points): 7 s on 4 vCPUs (AMD EPYC).", "Our DFT code, r²SCAN DFPT Γ-point phonons, permittivity and Born charges with their ground state (10 atoms, 4×4×4 k-mesh, further k-points of its own for the field's response): 33 s on 4 vCPUs (AMD EPYC).", "pydefect, finite-size charge corrections, 87 runs: 1 to 6 s each on 4 vCPUs, summing to 3.3 min.", "Its runs, timed or not, include those on the perfect crystal, and the semilocal search for the defect's structures."]}}